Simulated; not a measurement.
{"formula": "Ba3Sr2LaTe6", "space_group": "C2/m", "property": "Bader charges", "method": {"name": "r²SCAN+rVV10, with Bader's analysis of the density", "program": "our DFT code", "known_error": "In our tests on over 100 crystals, our DFT code's and VASP's mean charges of an element differed by 0.01 e in the median, and by about 0.3 e at most, in perchlorates, where our DFT code's match a calculation with all the electrons."}, "notes": ["A Bader charge is not an oxidation state: in a salt it's usually smaller, and in an alloy it also counts how the atoms share the space.", "Our own script averages the atoms' charges, and gives any maximum of the density on a bond between two like atoms of a non-metal or metalloid to those atoms.", "Electrons between the atoms, as in an electride, count as an atom's unless the density has a maximum there.", "The values leave out spin–orbit coupling."], "values": {"mean_charges_e": {"Ba": 1.35, "Sr": 1.47, "La": 1.67, "Te": -1.45}, "mean_basin_volumes_Å3": {"Ba": 29.4, "Sr": 20.8, "La": 25.2, "Te": 52.3}}, "structure": {"cell": {"a": 20.956, "b": 4.78, "c": 9.63, "beta": 103.68}, "sites": [["Ba", "2a", 0, 0, 0], ["Ba", "4i", 0.3322, 0, 0.6675], ["Sr", "4i", 0.3331, 0, 0.1652], ["La", "2c", 0, 0, 0.5], ["Te", "4i", 0.1605, 0, 0.5891], ["Te", "4i", 0.1695, 0, 0.0757], ["Te", "4i", 0.4976, 0, 0.2641]], "relaxed_in": "r²SCAN+rVV10", "starting_structure": "a calculated one from the Alexandria database"}, "ground_state": {"method": "r²SCAN+rVV10", "program": "our DFT code", "energy_above_hull_meV_per_atom": 20, "magnetic_order": "none"}, "notes_on_the_results": {"notes": ["The remaining notes are on the crystal's structure and ground state.", "The ground state's Fermi level lies about 0.6 eV above a gap of about 1.6 eV, with 1 electron between them for every 12 atoms."]}, "run_times": {"this_property": ["Our DFT code, r²SCAN+rVV10 single point with Bader charges (12 atoms, 192 k-points): 25 s on 16 vCPUs (AMD EPYC)."]}}